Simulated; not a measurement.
{"formula": "C7H5CuN5O3", "space_group": "P-1", "property": "orbital make-up of the electronic states", "method": {"name": "r²SCAN+rVV10, with Löwdin's projections of the states", "program": "our DFT code", "known_error": "In our tests on 61 crystals, our DFT code and VASP agreed within 0.05 eV on a centre and 1 point on a share nine times in ten, but another choice of orbitals often changes a share by 10 to 60% of itself, and typically moves a centre by 0.1 eV, or by 0.3 for an early metal's d and 0.7 for a metal's p."}, "notes": ["Our DFT code projects the states on free atoms' orbitals, made orthogonal by Löwdin's method, and our own script averages over energy, so counts and shares are approximate.", "A shell's centre is the mean energy of the middle 80% of its filled states, over all its element's atoms, and its marks are the means around their 10% and 90% points. Its count includes its share of the bonds, so a formally empty shell has one too.", "What a shell has below the lowest energy that is counted, as in the 2s bands of N, O and F, is left out, so its count can be short.", "Energies are from the valence-band top, and states are counted down to −12 eV. A shell may have gaps between its marks, so its centre is a mean and needn't be a level. Weight in a distant band can pull a mark far out, and the centre too.", "The shares of the highest filled and the lowest empty state are means over any states that are degenerate with them. Those within 0.3 eV can differ, since a flatter band nearby can outweigh that state.", "The rest of the states lies in shells that aren't named, such as most elements' outer s, or in no orbital, as between the atoms. Most metals' empty p shells aren't projected on, so their neighbours' counts and shares take in part of that weight.", "The remaining notes are on the crystal's structure and ground state.", "r²SCAN binds monovalent Cu in oxides too weakly against divalent Cu and the metal, by about 0.1 eV for each Cu atom in our test against measurement. So it makes Cu₂O unstable against CuO and Cu, though the real one is stable.", "Without a U, the gap in r²SCAN+rVV10 of a compound with moments on an open d shell can be several times too narrow.", "r²SCAN+rVV10 can choose the wrong magnetic order, or give one to a crystal that really has none."], "caution": "The crystal's structure or ground state is in some doubt; see the notes after the results.", "values": {"filled_shells": {"Cu 3d": {"electrons_per_atom": 9.2, "centre_eV": -2.09, "lower_mark_eV": -4.8, "upper_mark_eV": -0.4}, "C 2p": {"electrons_per_atom": 2.3, "centre_eV": -5.43, "lower_mark_eV": -9.7, "upper_mark_eV": -2.0}, "O 2p": {"electrons_per_atom": 4.8, "centre_eV": -3.52, "lower_mark_eV": -7.5, "upper_mark_eV": -0.8}, "N 2p": {"electrons_per_atom": 3.7, "centre_eV": -4.36, "lower_mark_eV": -9.3, "upper_mark_eV": -1.0}, "H 1s": {"electrons_per_atom": 0.5, "centre_eV": -6.39, "lower_mark_eV": -9.5, "upper_mark_eV": -3.4}}, "shares_within_0.3_eV_of_the_valence_band_top_percent": {"Cu 3d": 40, "O 2p": 27, "N 2p": 21, "C 2p": 3, "H 1s": 1, "the rest": 7}, "shares_within_0.3_eV_of_the_conduction_band_bottom_percent": {"Cu 3d": 60, "N 2p": 13, "O 2p": 11, "C 2p": 4, "H 1s": 1, "the rest": 11}, "shares_of_the_highest_filled_state_percent": {"Cu 3d": 48, "O 2p": 26, "N 2p": 19, "C 2p": 3, "the rest": 4}, "shares_of_the_lowest_empty_state_percent": {"Cu 3d": 60, "N 2p": 13, "O 2p": 12, "C 2p": 4, "H 1s": 1, "the rest": 11}}, "structure": {"cell": {"a": 6.432, "b": 7.985, "c": 9.587, "alpha": 88.99, "beta": 73.14, "gamma": 67.84}, "sites": [["Cu", "2i", 0.2417, 0.208, 0.2061], ["C", "2i", 0.1038, 0.9238, 0.6653], ["C", "2i", 0.1282, 0.9196, 0.319], ["C", "2i", 0.1415, 0.5791, 0.0844], ["C", "2i", 0.2887, 0.7772, 0.9631], ["C", "2i", 0.3423, 0.6342, 0.3585], ["C", "2i", 0.4498, 0.344, 0.7127], ["C", "2i", 0.4683, 0.1785, 0.7665], ["O", "2i", 0.0843, 0.78, 0.7172], ["O", "2i", 0.2588, 0.2809, 0.4237], ["O", "2i", 0.2883, 0.9443, 0.6037], ["N", "2i", 0.1173, 0.736, 0.0391], ["N", "2i", 0.1309, 0.7662, 0.3737], ["N", "2i", 0.1385, 0.4445, 0.1326], ["N", "2i", 0.3195, 0.9525, 0.25], ["N", "2i", 0.43, 0.8317, 0.8984], ["H", "2i", 0.1437, 0.2542, 0.5034], ["H", "2i", 0.2804, 0.4524, 0.7244], ["H", "2i", 0.3407, 0.5088, 0.4035], ["H", "2i", 0.3174, 0.1468, 0.8226], ["H", "2i", 0.4162, 0.1985, 0.4252]], "relaxed_in": "r²SCAN+rVV10", "starting_structure": "a measured one from the Crystallography Open Database"}, "ground_state": {"method": "r²SCAN+rVV10", "program": "our DFT code", "energy_above_hull_meV_per_atom": 256, "magnetic_order": "antiferromagnetic", "kind_of_order_is_decided_in_this_method": false}, "notes_on_the_results": {"notes": ["The remaining notes are on the crystal's structure and ground state.", "Its volume ends 7% smaller than in the measured structure from which it began. The calculation leaves out thermal and zero-point expansion.", "The magnetic order is undecided, since the lowest states are too close to rank with confidence.", "The gap depends on the order: in r²SCAN+rVV10 and on the same k-points, another state, with a net moment of 1.0 μB per formula unit, has a gap that is 0.12 eV narrower."]}, "run_times": {"this_property": ["Our DFT code, r²SCAN+rVV10 single point with density of states (42 atoms, 60 k-points, 480-point k-mesh for the density of states, spin-polarised): 7.2 min on 16 vCPUs (AMD EPYC)."]}}